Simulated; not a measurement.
{"formula": "SrNiZn3", "space_group": "Cmcm", "property": "relaxed structure and formation energy", "method": {"name": "r²SCAN", "program": "dft", "known_error": "On alloys and other crystals with few anions or none in our tests, it missed measured formation enthalpies by 0.05 eV per atom and volumes by 1.5% on average. Its competing phases and elements may have used any of our builds. Put on one zero, their energies agreed within 0.13 meV per atom in nine of ten, but about one magnetic run in fifty ended in another state."}, "notes": ["A learned potential took the relaxation's first steps, and DFT finished it. No distortion of lower symmetry was looked for, except any that an order of spins or orbitals brings, so the crystal may be unstable against one.", "The hull is built from a list of measured and predicted phases of these elements, in the same method. Most of those were relaxed by a learned potential and then loosely by DFT, which in a few left the potential's cell as it was.", "In our tests the cohesive energies of 22 transition metals missed by 0.4 eV per atom on average, and a compound carries its elements' errors in proportion.", "The states at the Fermi level are averaged over about 0.1 eV.", "A label such as Zn1 counts that element's sites, in the structure's order.", "The formation energy is relative to fcc Sr (ferromagnetic in r²SCAN, unlike the real metal; the moments lower that metal by about 8 meV per Sr atom), ferromagnetic fcc Ni and hcp Zn.", "Our list of phases has no other structure of this formula, so none was compared."], "structure": {"cell": {"a": 6.204, "b": 11.453, "c": 5.127}, "sites": [["Sr", "4c", 0, 0.3878, 0.25], ["Ni", "4a", 0, 0, 0], ["Zn", "4c", 0, 0.8096, 0.25], ["Zn", "8g", 0.2124, 0.1382, 0.25]], "relaxed_in": "r²SCAN", "before_relaxation": {"source": "a calculated one from the Alexandria database", "space_group": "Cmcm", "cell": {"a": 6.215, "b": 11.679, "c": 5.223}, "sites": [["Sr", "4c", 0, 0.387, 0.25], ["Ni", "4a", 0, 0, 0], ["Zn", "4c", 0, 0.8111, 0.25], ["Zn", "8g", 0.2169, 0.1373, 0.25]]}}, "values": {"formation_energy_eV_per_atom": -0.197, "energy_above_hull_meV_per_atom": 64, "cohesive_energy_eV_per_atom": 2.37, "band_gap_eV": 0.0, "states_at_fermi_level_per_eV_per_atom": 0.47, "unenhanced_sommerfeld_coefficient_mJ_per_K2_per_mol_of_atoms": 1.1, "density_g_per_cm3": 6.24, "volume_Å3_per_atom": 18.21, "magnetic_order": "none", "dimensions_of_bonding": 3, "is_polar": false, "nearest_neighbours_Å": {"Ni–Zn": 2.43, "Sr–Zn": 3.14}, "neighbours": {"Sr": "12 Zn at 3.14 to 3.42 Å, 4 Ni at 3.59 Å and 2 Sr at 3.63 Å", "Ni": "6 Zn (4 at 2.43 and 2 at 2.53 Å) and 2 Ni at 2.56 Å", "Zn1": "2 Ni at 2.53 Å, 6 Zn (2 at 2.65 and 4 at 2.94 Å) and 4 Sr (2 at 3.23 and 2 at 3.42 Å)", "Zn2": "2 Ni at 2.43 Å, 4 Zn (1 at 2.63, 1 at 2.65 and 2 at 2.94 Å) and 4 Sr (2 at 3.14, 1 at 3.15 and 1 at 3.38 Å)"}, "lowest_mixture_of_other_formulas": [{"formula": "SrNi2Zn3", "space_group": "Cmcm", "share_of_atoms": 0.6, "formation_energy_eV_per_atom": -0.267, "structure_is_from": "OQMD"}, {"formula": "SrZn5", "space_group": "Pnma", "share_of_atoms": 0.2, "formation_energy_eV_per_atom": -0.26, "structure_is_from": "the Materials Project"}, {"formula": "SrZn2", "space_group": "Imma", "share_of_atoms": 0.2, "formation_energy_eV_per_atom": -0.246, "structure_is_from": "the Materials Project"}], "energy_above_that_mixture_meV_per_atom": 64}, "notes_on_the_results": {"notes": ["No lower state came from starting with parallel or opposed spins."]}, "run_times": {"relaxation_and_ground_state": ["The learned potential PET-OMat, first guess at the structure, which DFT may not use (10 atoms): 8 s on 4 vCPUs (AMD EPYC).", "r²SCAN single point, 8 runs (10 atoms): from 17 s (200 k-points, light settings) to 40 s (504 k-points) on 4 vCPUs (Intel Xeon), summing to 3.5 min.", "r²SCAN single point, 5 runs (spin-polarised, light settings): from 8 s (20 atoms, 100 k-points) to 54 s (20 atoms, 126 k-points) on 16 vCPUs, summing to 1.8 min.", "r²SCAN relaxation (10 atoms, 192 k-points, 5 steps): 6 s on 16 vCPUs (AMD EPYC).", "r²SCAN single point with band energies (10 atoms, 240 k-points, bands at 211 k-points): 33 s on 16 vCPUs (Intel Xeon).", "Together these used 54 vCPU-minutes."]}}